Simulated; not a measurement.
{"formula": "La2RhPd3Al4", "space_group": "P-4m2", "property": "relaxed structure and formation energy", "method": {"name": "r²SCAN", "program": "dft", "known_error": "On alloys and other crystals with few anions or none in our tests, it missed measured formation enthalpies by 0.05 eV per atom and volumes by 1.5% on average. Its competing phases and elements may have used any of our builds. Put on one zero, their energies agreed within 0.13 meV per atom in nine of ten, but about one magnetic run in fifty ended in another state."}, "notes": ["A learned potential took the relaxation's first steps, and DFT finished it. No distortion of lower symmetry was looked for, except any that an order of spins or orbitals brings, so the crystal may be unstable against one.", "The hull is built from a list of measured and predicted phases of these elements, in the same method. Most of those were relaxed by a learned potential and then loosely by DFT, which in a few left the potential's cell as it was.", "In our tests the cohesive energies of 22 transition metals missed by 0.4 eV per atom on average, and a compound carries its elements' errors in proportion.", "The states at the Fermi level are averaged over about 0.1 eV.", "A label such as Pd1 counts that element's sites, in the structure's order.", "Our list of phases has no other structure of this formula, so none was compared."], "values": {"formation_energy_eV_per_atom": -0.9, "energy_above_hull_meV_per_atom": 37, "cohesive_energy_eV_per_atom": 4.9, "band_gap_eV": 0.0, "states_at_fermi_level_per_eV_per_atom": 0.74, "unenhanced_sommerfeld_coefficient_mJ_per_K2_per_mol_of_atoms": 1.74, "density_g_per_cm3": 6.91, "volume_Å3_per_atom": 19.42, "magnetic_order": "none", "dimensions_of_bonding": 3, "is_polar": false, "nearest_neighbours_Å": {"Pd–Al": 2.5, "Rh–Al": 2.5, "La–Pd": 3.32}, "neighbours": {"La": "6 Pd (4 at 3.32 and 2 at 3.34 Å), 2 Rh at 3.34 Å and 8 Al (4 at 3.34 and 4 at 3.39 Å)", "Rh": "4 Al at 2.50 Å, 4 Pd at 3.08 Å and 4 La at 3.34 Å [distorted cuboctahedron]", "Pd1": "4 Al at 2.50 Å, 4 Rh at 3.08 Å and 4 La at 3.34 Å [distorted cuboctahedron]", "Pd2": "5 Al (1 at 2.55 and 4 at 2.56 Å) and 4 La at 3.32 Å", "Al1 and Al2": "4 Pd at 2.56 Å, 4 Al at 3.08 Å and 4 La at 3.39 Å", "Al3": "2 Rh at 2.50 Å, 3 Pd (2 at 2.50 and 1 at 2.55 Å) and 4 La at 3.34 Å"}, "lowest_mixture_of_other_formulas": [{"formula": "La3Pd4Al4", "space_group": "Immm", "share_of_atoms": 0.629, "formation_energy_eV_per_atom": -0.875, "structure_is_from": "Alexandria"}, {"formula": "RhAl", "space_group": "Pm-3m", "share_of_atoms": 0.2, "formation_energy_eV_per_atom": -1.167, "structure_is_from": "the Materials Project"}, {"formula": "LaPd2Al3", "space_group": "P6/mmm", "share_of_atoms": 0.086, "formation_energy_eV_per_atom": -0.877, "structure_is_from": "the Materials Project"}, {"formula": "LaPd3Al2", "space_group": "Pnma", "share_of_atoms": 0.086, "formation_energy_eV_per_atom": -0.915, "structure_is_from": "OQMD"}], "energy_above_that_mixture_meV_per_atom": 37}, "structure": {"cell": {"a": 4.35, "c": 10.263}, "sites": [["La", "2g", 0, 0.5, 0.2465], ["Rh", "1a", 0, 0, 0], ["Pd", "1b", 0.5, 0.5, 0], ["Pd", "2g", 0, 0.5, 0.6314], ["Al", "1c", 0.5, 0.5, 0.5], ["Al", "1d", 0, 0, 0.5], ["Al", "2g", 0, 0.5, 0.88]], "relaxed_in": "r²SCAN", "before_relaxation": {"source": "a calculated one from the Alexandria database", "space_group": "P-4m2", "cell": {"a": 4.408, "c": 10.122}, "sites": [["La", "2g", 0, 0.5, 0.2454], ["Rh", "1a", 0, 0, 0], ["Pd", "1b", 0.5, 0.5, 0], ["Pd", "2g", 0, 0.5, 0.6301], ["Al", "1c", 0.5, 0.5, 0.5], ["Al", "1d", 0, 0, 0.5], ["Al", "2g", 0, 0.5, 0.8803]]}}, "notes_on_the_results": {"notes": ["The formation energy is relative to double hcp La, fcc Rh, fcc Pd (ferromagnetic in r²SCAN, unlike the real metal; the moments lower that metal by about 10 meV per Pd atom) and fcc Al.", "No lower state came from starting with parallel spins. The first, coarse run had moments, which died in the relaxation."]}, "run_times": {"relaxation_and_ground_state": ["The learned potential PET-MAD, first guess at the structure, which DFT may not use (10 atoms): 11 s on 4 vCPUs (AMD EPYC).", "r²SCAN single point, 5 runs (10 atoms): from 15 s (192 k-points, light settings) to 26 s (192 k-points, spin-polarised, light settings) on 4 vCPUs (AMD EPYC), summing to 1.8 min.", "r²SCAN relaxation, 3 runs (10 atoms, 5 steps): from 22 s to 25 s (both of those: 196 k-points, spin-polarised) on 16 vCPUs (AMD EPYC), summing to 69 s.", "r²SCAN single point with band energies (10 atoms, 256 k-points, bands at 115 k-points): 13 s on 16 vCPUs (AMD EPYC).", "Together these used 30 vCPU-minutes."]}}